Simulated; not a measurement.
{"formula": "Cu2MgO4", "space_group": "I4_1/a", "property": "vacancy", "of": {"defect": "Cu vacancy", "charge": 0}, "method": {"name": "r²SCAN supercell, relaxed in a fixed cell", "program": "dft", "known_error": "In 25 pure metals the vacancy's energy was 0.3 eV from the measured one on average and up to 1.1 eV off, and five vacancies other than O's in compounds with a gap were 0.2 to 1.1 eV too low; no alloy or metallic compound was checked, and of magnetic compounds only two oxides, whose O vacancies were 0.3 and 0.9 eV too high."}, "notes": ["It is in a supercell of 112 atoms that repeats every 10.7 Å.", "In the compound the chemical potential of Cu is at most its element's, and wherever it is lower, the vacancy costs less by as much.", "Only the neutral defect was calculated, though in a crystal with a gap a charged one may cost less.", "The remaining notes are on the crystal's structure and ground state.", "In our tests on oxides and fluorides of Cu or Ag that is beyond divalent, the gap in r²SCAN was typically 45 to 65% narrower than HSE06's, which may itself be too wide."], "values": {"formation_energy_with_its_atom_put_in_its_element_eV": 4.13, "the_same_with_no_atom_moved_eV": 5.49, "element_as": "fcc Cu (space group Fm-3m)", "change_of_net_moment_muB": 0.9}, "structure": {"origin_choice": 2, "cell": {"a": 5.368, "c": 9.313}, "sites": [["Cu", "8c", 0, 0, 0], ["Mg", "4b", 0, 0.25, 0.625], ["O", "16f", 0.1569, 0.0468, 0.8272]], "relaxed_in": "r²SCAN", "starting_structure": "a calculated one from the Alexandria database"}, "ground_state": {"method": "r²SCAN", "program": "dft", "energy_above_hull_meV_per_atom": 12, "magnetic_order": "none"}, "notes_on_the_results": {"notes": ["Relaxing moves the nearest atoms: 4 O by 0.03 to 0.35 Å inwards. That counts only the distance from the site, and the whole move is up to 0.96 Å. The distances that shorten by 0.4 Å or more, to under 3.6 Å, are 2 O–O from 2.46 to 1.43 Å, 2 Cu–O from 3.04 to 2.63 Å, 2 Cu–O from 3.57 to 2.94 Å, 2 Mg–O from 3.69 to 3.09 Å, 2 Mg–O from 3.69 to 3.24 Å, 2 Cu–O from 4.12 to 3.13 Å and 5 more, which may include new bonds.", "The crystal's gap in r²SCAN is 0.92 eV, and the vacancy leaves 2.0 electrons in it, about 0.4 eV above the valence band, and 1.0 electrons in levels about 0.1 eV under the conduction band. In so small a cell, the vacancy's energy can lie 0.5 eV from a lone one's.", "A learned potential (PET-OMat) gave DFT its first guess. It also pushed the atoms around this vacancy to look for other minima, and the lowest that it reached in that way led DFT to a higher form. From the undistorted crystal, DFT reached the same energy. Three further starting structures for DFT had a new bond between two of the vacancy's anions. Those gave no clearly lower form. Also relaxed: the same site from a starting structure with bonded anions, 0.32 eV higher (its largest move is O's 0.94 Å, its shortest new contact is O–O at 1.43 Å and its highest filled level lies about 0.3 eV above the valence band); the same site from a pushed guess, 0.39 eV higher (its largest move is O's 0.97 Å, its shortest new contact is O–O at 1.39 Å and its highest filled level lies about 0.5 eV above the valence band); the same site from a starting structure with bonded anions, 1.00 eV higher (its largest move is O's 1.12 Å, its shortest new contact is O–O at 1.34 Å and its highest filled level lies about 1.0 eV above the valence band)."]}, "run_times": {"this_property": ["The learned potential PET-OMat, relaxations of a supercell with a vacancy (111 atoms, 1 defect position): 72 s on 16 vCPUs (AMD EPYC).", "r²SCAN relaxation in a fixed cell, 13 runs (16 k-points): from 1.7 min (111 atoms, 11 steps) to 11 min (111 atoms, spin-polarised, 10 steps) on 16 vCPUs, summing to 60 min.", "r²SCAN single point, 14 runs (111 atoms, spin-polarised): from 93 s to 5.3 min (both of those: 16 k-points) on 16 vCPUs (Intel Xeon), summing to 46 min.", "r²SCAN single point (14 atoms, 128 k-points): 14 s on 4 vCPUs (Intel Xeon).", "Together these used 29 vCPU-hours.", "Its runs, timed or not, include those on the perfect crystal, but not any shared ones behind its element's energy."]}}